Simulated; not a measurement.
{"formula": "C4H12N2O13Si6", "space_group": "C2/c", "property": "orbital make-up of the electronic states", "method": {"name": "r²SCAN+rVV10, with Löwdin's projections of the states", "program": "our DFT code", "known_error": "In our tests on 61 crystals, our DFT code and VASP agreed within 0.05 eV on a centre and 1 point on a share nine times in ten, but another choice of orbitals often changes a share by 10 to 60% of itself, and typically moves a centre by 0.1 eV, or by 0.3 for an early metal's d and 0.7 for a metal's p."}, "notes": ["Our DFT code projects the states on free atoms' orbitals, made orthogonal by Löwdin's method, and our own script averages over energy, so counts and shares are approximate.", "A shell's centre is the mean energy of the middle 80% of its filled states, over all its element's atoms, and its marks are the means around their 10% and 90% points. Its count includes its share of the bonds, so a formally empty shell has one too.", "What a shell has below the lowest energy that is counted, as in the 2s bands of N, O and F, is left out, so its count can be short.", "Energies are from the valence-band top, and states are counted down to −12 eV. A shell may have gaps between its marks, so its centre is a mean and needn't be a level. Weight in a distant band can pull a mark far out, and the centre too.", "The shares of the highest filled and the lowest empty state are means over any states that are degenerate with them. Those within 0.3 eV can differ, since a flatter band nearby can outweigh that state.", "The remaining notes are on the crystal's structure and ground state.", "The gap in r²SCAN+rVV10 is typically 20 to 30% too narrow, by our tests."], "caution": "Some of these results are doubtful; see the notes after them.", "structure": {"cell": {"a": 13.522, "b": 4.86, "c": 22.15, "beta": 90.47}, "sites": [["N", "8f", 0.1574, 0.1639, 0.0264], ["H", "8f", 0.116, -0.0167, 0.0425], ["H", "8f", 0.1111, 0.104, 0.9371], ["H", "8f", 0.1171, 0.3459, 0.0308], ["H", "8f", 0.2172, 0.4825, 0.4341], ["H", "8f", 0.2135, 0.0988, 0.4609], ["H", "8f", 0.2285, 0.2454, 0.1094], ["Si", "8f", 0.0331, 0.1304, 0.3196], ["Si", "8f", 0.0638, 0.3616, 0.6269], ["Si", "8f", 0.2467, 0.2799, 0.2901], ["C", "8f", 0.1804, 0.1057, 0.9624], ["C", "8f", 0.251, 0.314, 0.9363], ["O", "4e", 0, 0.1634, 0.25], ["O", "8f", 0.0255, 0.1855, 0.8416], ["O", "8f", 0.0363, 0.314, 0.1374], ["O", "8f", 0.0816, 0.3018, 0.5579], ["O", "8f", 0.1469, 0.2268, 0.3278], ["O", "8f", 0.1621, 0.301, 0.6678], ["O", "8f", 0.246, 0.1019, 0.2282]], "relaxed_in": "r²SCAN+rVV10", "starting_structure": "a measured one from the Crystallography Open Database"}, "values": {"filled_shells": {"N 2p": {"electrons_per_atom": 3.7, "centre_eV": -6.22, "lower_mark_eV": -9.8, "upper_mark_eV": -1.8}, "H 1s": {"electrons_per_atom": 0.6, "centre_eV": -5.29, "lower_mark_eV": -9.6, "upper_mark_eV": -2.7}, "Si 3p": {"electrons_per_atom": 0.9, "centre_eV": -5.24, "lower_mark_eV": -7.7, "upper_mark_eV": -2.1}, "C 2p": {"electrons_per_atom": 2.9, "centre_eV": -4.87, "lower_mark_eV": -8.4, "upper_mark_eV": -2.6}, "O 2p": {"electrons_per_atom": 5.2, "centre_eV": -3.27, "lower_mark_eV": -7.4, "upper_mark_eV": -0.8}}, "shares_within_0.3_eV_of_the_valence_band_top_percent": {"O 2p": 87, "N 2p": 5, "Si 3p": 3, "C 2p": 2, "H 1s": 1, "the rest": 2}, "shares_within_0.3_eV_of_the_conduction_band_bottom_percent": {"H 1s": 16, "Si 3p": 5, "O 2p": 3, "C 2p": 3, "the rest": 73}, "shares_of_the_highest_filled_state_percent": {"O 2p": 82, "N 2p": 9, "C 2p": 3, "Si 3p": 3, "H 1s": 1, "the rest": 2}, "shares_of_the_lowest_empty_state_percent": {"H 1s": 18, "C 2p": 3, "Si 3p": 2, "O 2p": 2, "the rest": 75}}, "ground_state": {"method": "r²SCAN+rVV10", "program": "our DFT code", "energy_above_hull_meV_per_atom": 57, "magnetic_order": "none"}, "notes_on_the_results": {"notes": ["The rest of the states lies in shells that aren't named, such as most elements' outer s, or in no orbital, as between the atoms. At the conduction-band bottom it is so large that the named shells are a poor description.", "The remaining notes are on the crystal's structure and ground state.", "The crystal's relaxation moved far from the starting structure."]}, "run_times": {"this_property": ["Our DFT code, r²SCAN+rVV10 single point with density of states (74 atoms, 108 k-points, 432-point k-mesh for the density of states): 3.4 min on 16 vCPUs (AMD EPYC)."]}}